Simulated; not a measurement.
{"formula": "Cs2In2(Te4O10)(TeO3)2", "space_group": "P-1", "property": "relaxed structure and ground state", "method": {"name": "vdW-DF-cx", "program": "VASP 6.6.1", "in_general": "The crystal is relaxed with density functional theory in VASP, a plane-wave PAW code, using vdW-DF-cx, a nonlocal van der Waals functional, with spin. DFT starts from a learned potential's guess (PET-MAD or PET-OMat) where that lies near the starting structure, and from the starting structure too where the guess goes far. A few collinear magnetic orders are tried wherever a moment survives, and the relaxation keeps the starting symmetry unless such an order lowers it. All this is at 0 K, for perfectly ordered crystals, without zero-point energy, spin–orbit coupling or a Hubbard U. VASP gives the energies, forces and stresses, and our own optimiser moves the atoms and the cell, with the stress corrected for the finite cutoff."}, "notes": ["Its formula, as written here, counts as 2 formula units."], "structure": {"cell": {"a": 5.813, "b": 7.759, "c": 11.193, "alpha": 79.13, "beta": 89.47, "gamma": 69.46}, "sites": [["Cs", "2i", 0.1663, 0.6121, 0.3391], ["In", "1a", 0, 0, 0], ["In", "1f", 0.5, 0, 0.5], ["Te", "2i", 0.0709, 0.8337, 0.6521], ["Te", "2i", 0.2287, 0.5048, 0.9197], ["Te", "2i", 0.4809, 0.0347, 0.1605], ["O", "2i", 0.1133, 0.4569, 0.1063], ["O", "2i", 0.174, 0.2285, 0.4204], ["O", "2i", 0.2014, 0.755, 0.924], ["O", "2i", 0.2495, 0.5745, 0.7309], ["O", "2i", 0.2516, 0.1301, 0.9122], ["O", "2i", 0.2645, 0.9003, 0.1576], ["O", "2i", 0.2707, 0.8269, 0.5171], ["O", "2i", 0.3812, 0.0668, 0.6772]], "relaxed_in": "vdW-DF-cx", "starting_structure": "a measured one from the Crystallography Open Database", "before_relaxation": {"space_group": "P-1", "cell": {"a": 5.808, "b": 7.746, "c": 11.288, "alpha": 79.55, "beta": 89.42, "gamma": 69.38}, "sites": [["Cs", "2i", 0.1813, 0.61, 0.3391], ["In", "1a", 0, 0, 0], ["In", "1f", 0.5, 0, 0.5], ["Te", "2i", 0.0766, 0.8259, 0.6523], ["Te", "2i", 0.2215, 0.5085, 0.9205], ["Te", "2i", 0.4861, 0.0241, 0.1659], ["O", "2i", 0.1107, 0.465, 0.1026], ["O", "2i", 0.1648, 0.2218, 0.4293], ["O", "2i", 0.184, 0.7561, 0.9228], ["O", "2i", 0.2338, 0.5731, 0.7342], ["O", "2i", 0.2395, 0.1287, 0.9023], ["O", "2i", 0.2743, 0.8955, 0.1481], ["O", "2i", 0.2936, 0.8137, 0.5306], ["O", "2i", 0.4068, 0.0767, 0.6727]]}}, "values": {"volume_Å3_per_atom": 17.82, "density_g_per_cm3": 5.44, "formation_energy_eV_per_atom": -1.344, "band_gap_eV": 2.99, "least_direct_gap_eV": 3.0, "magnetic_order": "none"}, "measured": ["Measured at 298 K: a = 5.808 Å, b = 7.746 Å, c = 11.288 Å, α = 79.55°, β = 89.42° and γ = 69.38° (Bae et al., Inorganic Chemistry, 2014; COD 4341257). The relaxed volume is 0.7% smaller. In the measured cell, the relaxed fractional coordinates put every atom within 0.20 Å of its measured place."], "notes_on_the_results": {"notes": ["Relaxed Cs₂In₂(Te₄O₁₀)(TeO₃)₂ (its formula unit is taken as CsInTe₃O₈): space group P-1, 26 atoms in the primitive cell, 17.82 Å³ per atom, 5.44 g/cm³", "Neighbours: Cs has 9 O at 2.93 to 3.52 Å [1 more O at 3.89 Å]. In1 and In2 have 6 O at 2.15 to 2.19 Å [InO₆ octahedron, angles 86 to 94°]. Te1 and Te3 have 3 O at 1.89 to 1.95 Å [TeO₃ trigonal pyramid]. Te2 has 4 O at 1.90 to 2.19 Å. O1 has 2 Te at 1.92 and 2.19 Å (102° apart) and 1 Cs at 3.13 Å. O2 has 1 Te at 1.89 Å, 1 In at 2.15 Å (Te–O–In 117°) and 2 Cs at 2.93 and 3.48 Å. O3 has 1 Te at 1.90 Å and 1 In at 2.18 Å (Te–O–In 144°). O4 has 2 Te at 1.95 and 2.09 Å (117° apart) and 2 Cs at 3.34 and 3.39 Å. O5 and O8 have 1 Te at 1.90 to 1.92 Å, 1 In at 2.18 to 2.19 Å (Te–O–In 114 to 134°) and 1 Cs at 3.26 to 3.52 Å. O6 and O7 have 1 Te at 1.89 to 1.90 Å, 1 In at 2.18 to 2.19 Å (Te–O–In 115 to 117°) and 1 Cs at 2.93 to 3.02 Å.", "Formation energy: −1.344 eV per atom, from bcc Cs (space group Im-3m), tetragonal In (space group I4/mmm), trigonal Te (space group P3_121) and O₂ molecules.", "Magnetism: no moments survive from a start with parallel spins.", "Band gap (vdW-DF-cx): 2.99 eV, indirect, from the zone-boundary point k = (0.5, 0.5, 0.5) to a point near k = (0.52, 0.34, 0.41). At their nearest, the two edges' k-points lie 0.15 Å⁻¹ apart. The least direct gap is 3.00 eV, at the zone-boundary point k = (0.5, 0.5, 0.5). Here k is in the reciprocal axes of the conventional cell."]}, "run_times": {"this_calculation": ["The learned potential PET-MAD, first guess at the structure, which DFT may not use (26 atoms): 19 s on 4 vCPUs (Intel Xeon).", "VASP, vdW-DF-cx single point, 2 runs (26 atoms): 2.2 min (12 k-points, spin-polarised, light settings) and 7.8 min (48 k-points) on 32 vCPUs (AMD EPYC).", "The learned potential PET-OMat, finite-difference Hessian to precondition DFT's relaxation (26 atoms): 14 s on 4 vCPUs (Intel Xeon).", "VASP, vdW-DF-cx relaxation (26 atoms, 12 k-points, 7 steps): 11 min on 32 vCPUs (AMD EPYC).", "VASP, vdW-DF-cx single point with band energies (26 atoms, 24 k-points, bands at 156 k-points): 19 min on 32 vCPUs (AMD EPYC).", "Together these used 21 vCPU-hours."]}}